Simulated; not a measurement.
{"formula": "PdSe2O5", "space_group": "C2/c", "property": "band gap", "method": {"name": "HSE06, without phonons or spin–orbit coupling, but for the values that name the coupling", "program": "dft", "known_error": "We have no test on such crystals, and in our tests on nine compounds of Pd, Pt or Ir without moments, none an oxide, fluoride or chloride, HSE06 missed the measured gap by 0.3 eV on average, either way."}, "notes": ["If this gap lies between the filled and the empty d levels of Pd, excitations within that shell can absorb light far below it.", "HSE06's band edges were sought on its k-mesh, at points where the ground state's bands lie at or near their edges, and where its own levels pointed to a narrower gap. So a place that symmetry doesn't fix is usually taken from those bands, and is only rough.", "Coordinates of k are in the reciprocal axes of the conventional cell."], "structure": {"cell": {"a": 12.172, "b": 5.598, "c": 7.065, "beta": 107.59}, "sites": [["Pd", "4a", 0, 0, 0], ["Se", "8f", 0.1397, 0.4115, 0.3208], ["O", "4e", 0, 0.5508, 0.25], ["O", "8f", 0.1296, 0.2299, 0.1266], ["O", "8f", 0.1293, 0.2313, 0.5076]], "relaxed_in": "r²SCAN+rVV10", "starting_structure": "a measured one from the Crystallography Open Database"}, "values": {"band_gap_eV": 2.86, "gap_type": "direct", "valence_top_at": "near k = (0.09, 0.48, 0)", "conduction_bottom_at": "near k = (0.09, 0.48, 0)", "least_direct_gap_eV": 2.86, "band_gap_with_spin_orbit_eV": 2.84}, "ground_state": {"method": "r²SCAN+rVV10", "program": "dft", "energy_above_hull_meV_per_atom": 0, "band_gap_eV": 1.24, "magnetic_order": "none"}, "notes_on_the_results": {"notes": ["The valence bands are as high at the zone-boundary point k = (0.5, 0.5, 0), to within 0.01 eV.", "The gap with spin–orbit coupling is HSE06's, less the 0.02 eV that the coupling takes from the gap in r²SCAN on this structure."]}, "run_times": {"this_property": ["HSE06 single point with band energies (16 atoms, 75 k-points, bands at 2 k-points): 2.6 min on 16 vCPUs (AMD EPYC).", "r²SCAN single point (16 atoms, 48 k-points): 5 s on 4 vCPUs (AMD EPYC).", "r²SCAN single point (16 atoms, 200 k-points): 12 s on 16 vCPUs (AMD EPYC).", "r²SCAN single point with band energies (16 atoms, 48 k-points, bands at 88 k-points): 6 s on 16 vCPUs (AMD EPYC).", "r²SCAN single point with band energies (16 atoms, 48 k-points, bands at 26 k-points): 8 s on 4 vCPUs (AMD EPYC).", "r²SCAN+SOC single point with band energies (16 atoms, 48 k-points, with a search for the band edges): 7.8 min on 16 vCPUs (AMD EPYC).", "Together these used 2.9 vCPU-hours.", "Of these, the runs added for a study of the band edges with spin–orbit coupling used 2.2 vCPU-hours."]}}